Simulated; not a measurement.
{"formula": "Rb3GdI4Br2", "space_group": "C2", "property": "effective masses", "method": {"name": "r²SCAN+rVV10 without spin–orbit coupling or phonons, as the bare bands' conductivity masses, averaged over each edge's carriers at 300 K", "program": "The DFT code and BoltzTraP2 26.3.1"}, "notes": ["A carrier's mass is the harmonic mean over directions.", "The distance to the next band is the least at one k-point, among the states within 0.1 eV of the edge.", "A density-of-states mass is that of one band with both spins which would hold as many carriers.", "Spin–orbit coupling on its heavy atoms can change the masses markedly.", "The moments are held in their order, which a real crystal may have lost at 300 K. Another order, even of nearly the same energy, can halve or double a heavy mass.", "Values are capped at 50 mₑ. A heavier mass is only rough, and the interpolation's noise can make it far too light.", "Coordinates of k are in the reciprocal axes of the conventional cell.", "The remaining notes are on the crystal's structure and ground state.", "The gap of a halide in r²SCAN+rVV10 is typically 25 to 35% too narrow, by our tests.", "With spin–orbit coupling a gap in r²SCAN+rVV10 is usually too narrow, so it needn't be nearer the real one than the gap without.", "r²SCAN+rVV10 can choose the wrong magnetic order, or give one to a crystal that really has none."], "caution": "Some of these results are doubtful; see the notes after them.", "structure": {"cell": {"a": 8.716, "b": 14.293, "c": 8.347, "beta": 111.93}, "sites": [["Rb", "2a", 0, 0, 0], ["Rb", "2a", 0, 0.3258, 0], ["Rb", "2b", 0, 0.8676, 0.5], ["Gd", "2a", 0, 0.6531, 0], ["I", "4c", 0.1891, 0.6596, 0.7548], ["I", "4c", 0.2322, 0.8021, 0.2366], ["Br", "4c", 0.2211, 0.5143, 0.1998]], "relaxed_in": "r²SCAN+rVV10", "starting_structure": "a calculated one, made by putting other elements into a structure from the Materials Project or the Crystallography Open Database and relaxing it with the learned potential PET-OMat"}, "values": {"electron_mass_mₑ": "over 50", "electron_masses_by_direction_mₑ": {"at 18° from a": "over 50", "at 18° from the normal to the ab plane": "over 50", "along b": "over 50"}, "electron_density_of_states_mass_mₑ": 25, "effective_density_of_conduction_states_at_300_K_per_cm3": 3.1e+21, "conduction_bottom_at": "zone-boundary point k = (0.5, 0.5, −0.5)", "distance_to_the_next_conduction_band_of_its_spin_eV": 0.04, "distance_to_the_conduction_bottom_of_the_other_spin_eV": 1.0, "hole_mass_mₑ": 5.2, "hole_masses_by_direction_mₑ": {"at 16° from the normal to the ab plane": 2.3, "at 16° from a": 7.9, "along b": 43}, "hole_density_of_states_mass_mₑ": 5.4, "effective_density_of_valence_states_at_300_K_per_cm3": 3.2e+20, "valence_top_at": "Γ", "distance_to_the_next_valence_band_of_its_spin_eV": 0.05, "distance_to_the_valence_top_of_the_other_spin_eV": 0.03}, "ground_state": {"method": "r²SCAN+rVV10", "program": "dft", "energy_above_hull_meV_per_atom": 68, "magnetic_order": "ferromagnetic", "kind_of_order_is_decided_in_this_method": false}, "notes_on_the_results": {"notes": ["Electrons, whose edge lies at the zone-boundary point k = (0.5, 0.5, −0.5): 4300 mₑ at 18° from a, 5500 at 18° from the normal to the ab plane and 6100 along b, with a harmonic mean of 5200. Their density-of-states mass, that of one band with both spins which would hold as many carriers as all their valleys do, is 24.7 mₑ. At the edge's own wavevector, the next band of its spin lies 0.05 eV higher. Among the states within 0.1 eV of the edge, that vertical distance falls to about 0.04 eV. The other spin's edge lies about 1.00 eV higher.", "HSE06 puts the conduction bottom in the other spin, so the electrons' masses may differ from these.", "The conduction bottom is probably gadolinium's empty 4f level, as it chiefly was in 161 of the 162 similar crystals with such heavy electrons whose edges we analysed. The electrons' masses then depend strongly on where that level falls, and in one repeat a second code's was nearly three times as heavy.", "The remaining notes are on the crystal's structure and ground state.", "The magnetic order is undecided, since the lowest states are too close to rank with confidence. The spins lie 8.3 Å or more apart and hardly couple, so they would be paramagnetic at all but the lowest temperatures."], "on_the_method": {"known_error": "We have no test on magnets or on bands as narrow as its electrons' and holes', whose masses depend strongly on the functional, and whose real carriers often hop as small polarons."}}, "run_times": {"this_property": ["r²SCAN+rVV10 single point with band energies, 6 runs (10 atoms, 96 k-points, spin-polarised): from 24 s (bands at 2 k-points) to 2.5 min (bands at 320 k-points) on 16 vCPUs (Intel Xeon), summing to 8.5 min.", "BoltzTraP2, band interpolation and Boltzmann transport (10 atoms, 19 bands, 477 irreducible k-points): 11 s on 4 vCPUs (AMD EPYC).", "Together these used 2.3 vCPU-hours."]}}